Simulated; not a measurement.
{"formula": "Ti6Zn5Al", "space_group": "Cmmm", "property": "orbital make-up of the electronic states", "method": {"name": "r²SCAN, with Löwdin's projections of the states", "program": "our DFT code", "known_error": "In our tests on 61 crystals, our DFT code and VASP agreed within 0.05 eV on a centre and 1 point on a share nine times in ten, but another choice of orbitals often changes a share by 10 to 60% of itself, and typically moves a centre by 0.1 eV, or by 0.3 for an early metal's d and 0.7 for a metal's p."}, "notes": ["Our DFT code projects the states on free atoms' orbitals, made orthogonal by Löwdin's method, and our own script averages over energy, so counts and shares are approximate.", "A shell's centre is the mean energy of the middle 80% of its filled states, over all its element's atoms, and its marks are the means around their 10% and 90% points. Its count includes its share of the bonds, so a formally empty shell has one too.", "In our tests against measurement (in arXiv:1505.05245 and arXiv:2007.11150), r²SCAN put the d states of Zn and Cd 1.6 to 3.2 eV too high.", "Energies are from the Fermi level, and states are counted down to −17 eV. A shell may have gaps between its marks, so its centre is a mean and needn't be a level. Weight in a distant band can pull a mark far out, and the centre too.", "Densities of states are of both spins, and are converged to about 5%, except beside narrow peaks and in dips. Those at the Fermi level are averaged over about 0.1 eV, so beside a steep edge they take in its tail.", "The rest of the states lies in shells that aren't named, such as most elements' outer s, or in no orbital, as between the atoms. Most metals' empty p shells aren't projected on, so their neighbours' counts and shares take in part of that weight."], "structure": {"cell": {"a": 4.411, "b": 13.24, "c": 6.314}, "sites": [["Ti", "4k", 0, 0, 0.2453], ["Ti", "8n", 0, 0.3314, 0.2479], ["Zn", "2b", 0.5, 0, 0], ["Zn", "4i", 0, 0.1659, 0], ["Zn", "4j", 0, 0.1658, 0.5], ["Al", "2c", 0.5, 0, 0.5]], "relaxed_in": "r²SCAN", "starting_structure": "a calculated one from the Alexandria database"}, "values": {"filled_shells": {"Ti 3d": {"electrons_per_atom": 3.2, "centre_eV": -1.56, "lower_mark_eV": -4.6, "upper_mark_eV": -0.4}, "Zn 3d": {"electrons_per_atom": 9.9, "centre_eV": -7.49, "lower_mark_eV": -7.7, "upper_mark_eV": -7.2}, "Al 3p": {"electrons_per_atom": 2.9, "centre_eV": -2.89, "lower_mark_eV": -6.2, "upper_mark_eV": -1.1}}, "states_at_the_fermi_level_per_eV_per_atom": 0.61, "mean_states_per_eV_per_atom_in_ranges_from_the_fermi_level": {"−1.5 to 0 eV": 0.75, "−0.3 to 0 eV": 0.34, "0 to 0.3 eV": 0.9, "0 to 1.5 eV": 1.14}, "shares_at_the_fermi_level_percent": {"Ti 3d": 86, "Al 3p": 2, "Zn 3d": 1, "the rest": 10}, "states_at_the_fermi_level_per_eV_per_atom_of_its_element": {"Ti 3d": 1.06, "Zn 3d": 0.015, "Al 3p": 0.18}}, "ground_state": {"method": "r²SCAN", "program": "our DFT code", "energy_above_hull_meV_per_atom": 50, "magnetic_order": "none"}, "notes_on_the_results": {"notes": ["Within 1.5 eV of the Fermi level the density of states, per eV and atom and averaged over about 0.1 eV, is highest (1.49) at +1.25 eV. Within 1.5 eV of the Fermi level it is lowest (0.27) at −0.20 eV."]}, "run_times": {"this_property": ["Our DFT code, r²SCAN single point with density of states (12 atoms, 486 k-points, 2,816-point k-mesh for the density of states): 43 s on 16 vCPUs (AMD EPYC)."]}}